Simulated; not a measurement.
{"formula": "MnAu3", "space_group": "P4/mmm", "property": "orbital make-up of the electronic states", "method": {"name": "r²SCAN, with Löwdin's projections of the states", "program": "our DFT code", "known_error": "In our tests on 61 crystals, our DFT code and VASP agreed within 0.05 eV on a centre and 1 point on a share nine times in ten, but another choice of orbitals often changes a share by 10 to 60% of itself, and typically moves a centre by 0.1 eV, or by 0.3 for an early metal's d and 0.7 for a metal's p."}, "notes": ["Our DFT code projects the states on free atoms' orbitals, made orthogonal by Löwdin's method, and our own script averages over energy, so counts and shares are approximate.", "A shell's centre is the mean energy of the middle 80% of its filled states, over all its element's atoms, and its marks are the means around their 10% and 90% points. Its count includes its share of the bonds, so a formally empty shell has one too.", "Energies are from the Fermi level, and states are counted down to −12 eV. A shell may have gaps between its marks, so its centre is a mean and needn't be a level. Weight in a distant band can pull a mark far out, and the centre too.", "Densities of states are of both spins, and are converged to about 5%, except beside narrow peaks and in dips. Those at the Fermi level are averaged over about 0.1 eV, so beside a steep edge they take in its tail.", "These states are calculated without spin–orbit coupling, which would split Au 5d.", "The remaining notes are on the crystal's structure and ground state.", "r²SCAN can give a metal moments that are too large, or that the real one lacks, and can choose the wrong order."], "caution": "Some of these results are doubtful; see the notes after them.", "values": {"filled_shells": {"Mn 3d": {"electrons_per_atom": 5.5, "centre_eV": -3.51, "lower_mark_eV": -5.6, "upper_mark_eV": -2.0}, "Au 5d": {"electrons_per_atom": 9.7, "centre_eV": -4.66, "lower_mark_eV": -6.5, "upper_mark_eV": -2.8}}, "states_at_the_fermi_level_per_eV_per_atom": 0.33, "mean_states_per_eV_per_atom_in_ranges_from_the_fermi_level": {"−1.5 to 0 eV": 0.28, "−0.3 to 0 eV": 0.32, "0 to 0.3 eV": 0.38, "0 to 1.5 eV": 0.37}, "shares_at_the_fermi_level_percent": {"Mn 3d": 21, "Au 5d": 17, "the rest": 62}, "states_at_the_fermi_level_per_eV_per_atom_of_its_element": {"Mn 3d": 0.28, "Au 5d": 0.073}}, "structure": {"cell": {"a": 3.422, "c": 5.847}, "sites": [["Mn", "1a", 0, 0, 0], ["Au", "1b", 0, 0, 0.5], ["Au", "2h", 0.5, 0.5, 0.2404]], "relaxed_in": "r²SCAN", "starting_structure": "a calculated one from the Alexandria database"}, "ground_state": {"method": "r²SCAN", "program": "our DFT code", "energy_above_hull_meV_per_atom": 25, "magnetic_order": "antiferromagnetic"}, "notes_on_the_results": {"notes": ["Within 1.5 eV of the Fermi level the density of states, per eV and atom and averaged over about 0.1 eV, is highest (0.75) at the upper end of that range. Within 1.5 eV of the Fermi level it is lowest (0.22) at −0.80 eV.", "The rest of the states lies in shells that aren't named, such as most elements' outer s, or in no orbital, as between the atoms. At the Fermi level it is so large that the named shells are a poor description. Most metals' empty p shells aren't projected on, so their neighbours' counts and shares take in part of that weight.", "The remaining notes are on the crystal's structure and ground state.", "The crystal's relaxation began in space group Pmmm with 4 atoms in the primitive cell, and ended within 0.03 Å of the higher symmetry of space group P4/mmm.", "Another structure of this formula, one from OQMD in space group Pmmn, lies 15 meV per atom below the crystal."]}, "run_times": {"this_property": ["Our DFT code, r²SCAN single point with density of states (8 atoms, 300 k-points, 2,166-point k-mesh for the density of states, spin-polarised): 42 s on 16 vCPUs (Intel Xeon)."]}}